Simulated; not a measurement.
{"formula": "Co5Ir4", "space_group": "I4/mmm", "property": "magnetic ground state among collinear orders", "method": {"name": "r²SCAN", "program": "dft", "known_error": "On metals of V to Ni other than oxides and halides in our tests, it told rightly whether a magnet has a net moment or is an antiferromagnet in 82 of 96, made strong magnets' net moments 14% too large on average, and gave moments to 13 of 22 that have no magnetic order. Its competing phases and elements may have used any of our builds. Put on one zero, their energies agreed within 0.13 meV per atom in nine of ten, but about one magnetic run in fifty ended in another state."}, "notes": ["The moments are spins alone, and a site's is that within a sphere whose radius is about 0.4 of its atom's shortest bond.", "A label such as Co1 counts that element's sites, in the structure's order.", "The values with spin–orbit coupling rest on a further run, with no atom moved and the spins started along c. All the others leave it out.", "Moments that are too large can reverse the polarisation's sign, as they do in iron.", "r²SCAN puts the magnetic metals Cr, Fe and Co too low in energy beside many of their compounds, so one that has been made can seem unstable, most of all where that element is among its competing phases.", "In our tests r²SCAN made most magnetic metals' net moments too large, a few by over half. A weak moment can be several times too large, and even a large one may not be real."], "caution": "Some of these results are doubtful; see the notes after them.", "values": {"magnetic_order": "ferromagnetic", "kind_of_order_is_decided_in_this_method": true, "net_moment_μB_per_formula_unit": 11.9, "magnetisation_T": 1.22, "site_moments_μB": {"Co1": 2.07, "Co2": 2.07, "Ir": 0.49}, "spin_polarisation_at_fermi_level_percent": -19, "with_spin_orbit": {"sizes_of_spin_moments_μB": {"Co": 2.04, "Ir": 0.47}, "net_spin_moment_μB_per_formula_unit": 11.63}, "without_it_on_the_same_k_points": {"sizes_of_spin_moments_μB": {"Co": 2.07, "Ir": 0.51}, "net_spin_moment_μB_per_formula_unit": 11.94}, "list_of_orders": [{"order": "parallel spins", "energy_meV_per_magnetic_atom": 0}, {"order": "spins opposed in none of the Co2–Co2 pairs at 2.53 Å, none of the Co1–Co2 pairs at 2.58 Å and all of the Co2–Co2 pairs at 2.69 Å", "energy_meV_per_magnetic_atom": 70}, {"order": "spins opposed in all of the Co2–Co2 pairs at 2.53 Å, half of the Co1–Co2 pairs at 2.58 Å and none of the Co2–Co2 pairs at 2.69 Å", "energy_meV_per_magnetic_atom": 117}]}, "structure": {"cell": {"a": 7.79, "c": 3.731}, "sites": [["Co", "2a", 0, 0, 0], ["Co", "8h", 0.3377, 0.3377, 0], ["Ir", "8i", 0.3245, 0, 0]], "relaxed_in": "r²SCAN", "starting_structure": "a calculated one from the Alexandria database"}, "ground_state": {"method": "r²SCAN", "program": "dft", "energy_above_hull_meV_per_atom": 71}, "notes_on_the_results": {"notes": ["By their coarse meshes of k-points, the list's energies can be several meV off.", "The polarisation is averaged over about 0.1 eV, and is negative since it favours the minority spin.", "This is the lowest state found from 13 collinear starts. The list's distances and energies, per Co, are from rougher runs with fewer k-points, on the structure relaxed from parallel spins. With the two compared states relaxed and with the full k-points, the best other state lies 68 meV per Co higher. The list leaves out further states, from +123 up."]}}